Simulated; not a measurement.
{"material": "amorphous Ga₇₉Ge₂₁ oxide", "family": "amorphous oxide semiconductors", "design": {"base": "Ga", "second": "Ge", "second_percent": 21, "third": null, "third_percent": 0, "fourth": null, "fourth_percent": 0}, "nominal_atomic_percent": {"Ga": 30.33, "Ge": 8.06, "O": 61.61}, "method": "The learned potential PET-MAD-S 1.6 cooled 6 melts of about 99 atoms (starting temperature 3200 to 3600 K) at 71 to 80 K/ps, with its pressure corrected to DFT's, to 45% of their starting temperature, and then to 300 K in a few ps. r²SCAN+rVV10 then relaxed each glass's atoms and volume at 0 K. Springs kept the hot anions from pairing. So fast a quench leaves more disorder than a real glass has, and the composition may really crystallise or unmix. VASP then calculated the cells in r²SCAN+rVV10 at one k-point, without spin. A cell counts as relaxed if no force is over 0.15 eV/Å. A learned potential proposes how the ions follow a strain or a field, and directions in which it slides are pinned. That can leave one cell's modulus a fifth too high. The moduli are Voigt's averages, an upper bound. Neighbours are counted within 1.32 times the cation's usual distance to its three nearest anions, and their means are over the cations. The mean bond length averages each kind of bond's median. The formation energy is from the elements' crystals and molecules, whose runs had their own cutoff and k-meshes, with no correction. The electrons' responses are plain r²SCAN's. The spectrum is of independent electrons on a finer mesh, with the empty bands raised by HSE06's shift. Tauc's line is fitted where α is 30,000 to 200,000 per cm, and no gap is given where it ends well below the cells' lowest transitions. The index is at 633 nm, from ε∞ in a finite field, with that spectrum's dispersion.", "check_against_measurements": {"summary": "Against measurements on dense films and bulk glasses of oxides and oxynitrides, this method's mean error, and its root-mean-square error in a change, were: density 1% low and 5% (45 cases); Young's modulus 18% low and 21% (29 cases); index 1% high and 3% (34 cases); dielectric constant κ 3% low and 37% (76 cases); Tauc gap 13% low and 23% (31 cases, and 1 with no value). Over amorphous materials of all sorts, they were 1% high and 2% for 50 bond lengths, and 1% high and 13% for 53 coordination numbers. No formation energy or thermal conductivity was compared.", "properties": {"density": {"bar": "met", "least_change_taken_as_resolved": "12%"}, "Young's modulus": {"bar": "missed, with an error in a change of 21% (23% among films), against a bar of 11% and 64% for predicting no change", "least_change_taken_as_resolved": "26%"}, "refractive index": {"bar": "missed, with an error in a change of 4.1% among films, against a bar of 3.5% and 19% for predicting no change", "least_change_taken_as_resolved": "7%"}, "dielectric constant κ": {"bar": "missed, with an error in a change of 37% (45% among films), against a bar of 15% and 90% for predicting no change", "least_change_taken_as_resolved": "57%"}, "mean bond length": {"bar": "missed, with an error in a change of 2.7% among films, against a bar of 2% and 22% for predicting no change", "least_change_taken_as_resolved": "4%"}, "mean coordination number": {"bar": "missed, with an error in a change of 13% (15% among films), against a bar of 10% and 69% for predicting no change", "least_change_taken_as_resolved": "17%"}}}, "density_g_per_cm3": {"mean": 4.997, "standard_error": 0.065, "cells": 6}, "youngs_modulus_gpa": {"mean": 96.406, "standard_error": 3.603, "cells": 6}, "refractive_index": {"mean": 1.85, "standard_error": 0.013, "cells": 4}, "static_dielectric_constant": {"mean": 11.092, "standard_error": 0.792, "cells": 4}, "mean_coordination": {"mean": 4.605, "standard_error": 0.049, "cells": 6}, "mean_bond_length_angstrom": {"mean": 1.872, "standard_error": 0.003, "cells": 6}, "formation_energy_ev_per_atom": {"mean": -1.921, "standard_error": 0.006, "cells": 6}, "reuss_lower_bound_on_youngs_modulus_gpa": 89.554, "neighbours": {"Ga": {"O": {"number": 4.633, "median_distance_angstrom": 1.892}}, "Ge": {"O": {"number": 4.5, "median_distance_angstrom": 1.794}}, "O": {"Ga": {"number": 2.279, "median_distance_angstrom": 1.892}, "Ge": {"number": 0.59, "median_distance_angstrom": 1.794}}}, "notes_on_the_results": {"remarks": ["HSE06's highest filled and lowest empty levels at Γ, which may be a defect's, lie 3.69, 3.72, 3.57, 2.95 eV apart in the cells. It puts the six levels on each side of the gap 1.27 eV further apart, on average, than r²SCAN does.", "No Tauc gap is given, since the fitted line ends below the cells' lowest transitions.", "The cells' own indices are 1.821, 1.882, 1.852, 1.843, and those cells' mean density is 4.955 g/cm³."]}, "run_times": ["melt and quench on the learned potential PET-MAD-S 1.6 (with VASP's single points, to correct its pressure), 6 runs (99 atoms): 2,611 to 7,047 s each on 16 vCPUs (AMD EPYC).", "r²SCAN+rVV10 relaxation in VASP, 6 runs (99 atoms): 948 to 2,431 s each on 16 vCPUs (AMD EPYC, Intel Xeon).", "r²SCAN response to a field in VASP, 4 runs (99 atoms): 2,115 to 3,716 s each on 16 vCPUs (AMD EPYC).", "r²SCAN+rVV10 force constants in VASP, 4 runs (99 atoms): 1,141 to 1,632 s each on 16 vCPUs (AMD EPYC).", "r²SCAN+rVV10 elastic constants in VASP, 6 runs (99 atoms): 1,339 to 2,789 s each on 16 vCPUs (AMD EPYC, Intel Xeon).", "HSE06 levels in VASP, 4 runs (99 atoms): 268 to 425 s each on 16 vCPUs (AMD EPYC).", "r²SCAN optical spectrum in VASP, 4 runs (99 atoms): 1,278 to 2,394 s each on 16 vCPUs (AMD EPYC, Intel Xeon)."]}